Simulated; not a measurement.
{"formula": "BaAg2GeS4", "space_group": "I-42m", "property": "large polarons", "method": {"name": "r²SCAN, by Fröhlich's model and Feynman's solution of it, from the band masses, the Born charges and the vibrations at Γ", "program": "dft", "known_error": "In our tests on six simple semiconductors and halides, the electrons' coupling lay within 20% of the value that follows from measurements in five (listed by Devreese, arXiv:cond-mat/0004497) and was half of it in CuCl (whose measured phonon we took from memory), and holes, edges of d or f bands and compounds of Pb, Bi or Po weren't tested."}, "notes": ["Masses are in electron masses, at the polar phonons' energy from each band edge, and α is the Fröhlich coupling. The model leaves out short-range forces, which can trap a carrier whatever its α.", "Here k is in the reciprocal vectors of the cell that is given.", "The remaining notes are on the crystal's structure and ground state.", "r²SCAN puts Cu's and Ag's filled d levels too high, so such a compound's gap is typically 0.6 to 1.1 eV too narrow, and can close."], "caution": "Some of these results are doubtful; see the notes after them.", "structure": {"cell": {"a": 6.829, "c": 8.135}, "sites": [["Ag", "4d", 0, 0.5, 0.25], ["Ba", "2a", 0, 0, 0], ["Ge", "2b", 0, 0, 0.5], ["S", "8i", 0.1889, 0.1889, 0.3447]], "relaxed_in": "r²SCAN", "starting_structure": "a measured one from the Crystallography Open Database"}, "values": {"electron_frohlich_coupling": null, "electron_polaron_binding_meV": null, "electron_polaron_mass_m_e": null, "hole_frohlich_coupling": null, "hole_polaron_binding_meV": null, "hole_polaron_mass_m_e": null, "mean_longitudinal_polar_phonon_meV": null}, "ground_state": {"method": "r²SCAN", "program": "dft", "energy_above_hull_meV_per_atom": 0, "magnetic_order": "none"}, "notes_on_the_results": {"notes": ["A vibration at Γ is too near zero to tell whether the crystal would distort. It lies at 12i cm⁻¹, and its kinetic energy is 100% Ag.", "ε∞ is 6.01. What follows is for the undistorted crystal, and leaves out any vibration that stays imaginary with the long wave's own field. By the others, 1/ε∞ − 1/ε₀, as a mean over directions, is 0.0729. The longitudinal polar modes that screen most lie between 16 and 51 meV. One mean stands for them only roughly. Of all this, only ε∞ counts as a value.", "Electrons, at Γ: the conductivity mass is 0.23, and α uses ⟨√m⟩² = 0.23. Summed over the polar modes, α is 0.82, and with a mean phonon of 27 meV the length √(ħ/2mω) is 24.7 Å. The polaron is bound by 22.3 meV, and its mass is 0.27. None of these numbers for the electrons counts as a value, since the crystal may distort.", "Holes, at the zone-boundary point k = (0, 0, 1): the conductivity mass is 0.56, and α uses ⟨√m⟩² = 0.57. Summed over the polar modes, α is 1.29, and with a mean phonon of 27 meV the length √(ħ/2mω) is 15.8 Å. The polaron is bound by 35.1 meV, and its mass is 0.71. None of these numbers for the holes counts as a value, since the crystal may distort.", "With so narrow a calculated gap, ε∞ and a light band's mass can be far off, and the polarons' values with them."]}, "run_times": {"this_property": ["r²SCAN DFPT Γ-point phonons, permittivity and Born charges with their ground state (8 atoms, 5×5×5 k-mesh, 6×6×6 k-mesh for the field's response in a reduced basis): 4.2 min on 16 vCPUs (Intel Xeon).", "r²SCAN single point with band energies, 2 runs (8 atoms, 75 k-points, bands at 49 k-points): 13 s each on 4 vCPUs (AMD EPYC).", "Together these used 70 vCPU-minutes."]}}